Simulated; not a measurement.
{"formula": "Ba2MgBr6", "space_group": "P2_1/c", "property": "refractive index and optical absorption", "method": {"name": "r²SCAN+rVV10 by independent particles, moved to HSE06's gap, without excitons, local fields, phonons or spin–orbit coupling", "program": "dft", "known_error": "In our tests on 54 crystals with direct gaps over 1.2 eV, it missed the refractive index measured below the gap by 3% on average, while Abbe numbers were about a quarter too high, and absorption near the edge was often only half the measured."}, "notes": ["The onsets rest on HSE06's gap, which is too narrow in such halides, and leave out excitons, which lower a real edge and so take back part of that error. In our tests on five, that gap lay from 1.5 eV under the measured edge of absorption to 0.3 above it.", "The remaining notes are on the crystal's structure and ground state.", "The gap of a halide in r²SCAN+rVV10 is typically 25 to 35% too narrow, by our tests."], "caution": "Some of these results are doubtful; see the notes after them.", "values": {"refractive_index_at_long_wavelengths": 1.86, "electronic_permittivity": 3.45, "refractive_index_at_589_nm": 1.89, "refractive_index_at_589_nm_by_polarisation": {"at 24° from a": 1.89, "at 57° from c": 1.9, "along b": 1.9}, "birefringence_at_long_wavelengths": 0.014, "birefringence_at_589_nm": 0.014, "abbe_number": 34, "onset_of_direct_absorption_at_1_per_μm_eV": 5.81, "onset_above_band_gap_eV": 0.1, "onset_of_direct_absorption_at_10_per_μm_eV": 6.24, "direct_absorption_at_589_nm_per_μm": 0, "efficiency_of_an_ideal_solar_cell_0.5_μm_thick_by_direct_absorption_percent": 0.0}, "structure": {"cell": {"a": 6.942, "b": 8.222, "c": 12.094, "beta": 123.51}, "sites": [["Ba", "4e", 0.2854, 0.1036, 0.743], ["Mg", "2a", 0, 0, 0], ["Br", "4e", 0.1616, 0.019, 0.2538], ["Br", "4e", 0.2116, 0.7055, 0.0479], ["Br", "4e", 0.3678, 0.1673, 0.046]], "relaxed_in": "r²SCAN+rVV10", "starting_structure": "a calculated one from the Alexandria database"}, "ground_state": {"method": "r²SCAN+rVV10", "program": "dft", "energy_above_hull_meV_per_atom": 7, "magnetic_order": "none"}, "notes_on_the_results": {"notes": ["Every transition is moved up by 0.49 eV, which makes the least direct gap 5.71 eV, as in HSE06. That is also its band gap.", "The transition across r²SCAN+rVV10's least direct gap, at Γ, is allowed: its Kane energy 2|p|²/m is 3.44 eV, as a mean over polarisations.", "Some polarisation reaches 1 per μm at 5.72 eV, and at 5.89 eV all of them do, a spread of 0.17 eV. The first polarisation lies at 24° from a and the last along b, 90° apart.", "Up to 13 eV, the mean ε₂, smoothed by 0.1 eV, has peaks of 6.9 at 7.5 eV and 4.3 at 10.4 eV.", "Spin–orbit coupling, which is left out, narrows the least direct gap by 0.15 eV, and may move the onsets by as much."]}, "run_times": {"this_property": ["HSE06 single point with band energies (18 atoms, 12 k-points, bands at 7 k-points): 38 s on 16 vCPUs (Intel Xeon 6975P-C).", "r²SCAN+rVV10 single point with independent-particle optics (18 atoms, 36 k-points, 192 bands, k·p interpolation between the k-points): 71 s on 16 vCPUs (Intel Xeon).", "r²SCAN+rVV10 single point with independent-particle optics (18 atoms, 36 k-points, 1 k-point for the optics, 74 empty bands): 27 s on 16 vCPUs (Intel Xeon).", "Together these used 36 vCPU-minutes."]}}